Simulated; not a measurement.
{"material": "amorphous TaYO₄ on Si", "family": "amorphous insulators on silicon, germanium and other cubic channels", "design": {"channel": "Si", "host": "Y", "guest": "Ta", "share": 0.5, "nitrogen": 0}, "what": "one periodic stack of amorphous TaYO₄ and Si(001), with two interfaces", "formula": "Ta18Y18O88Si88", "method": "A stack is periodic, with two abrupt interfaces on Si(001), and has no native oxide, interlayer, hydrogen or fixed charge. The insulator has just enough extra anions to take the electrons of the faces' cut bonds. The insulator was melted and quenched between the faces by the learned potential PET-MAD, with every mass set to 25 u, under restraints that keep the channel whole, its back bonds free of anions, the anions apart and the film unpolarised. Then r²SCAN relaxed it for up to about eight steps at one k-point, with the channel's inner planes held, and lined up the two sides by the potentials at their atoms. The insulator's edges are medians over 6 cells of the glass alone, which PET-MAD quenched and r²SCAN relaxed. They are from PBE0 with 1/ε∞ of exact exchange, in one snapshot of PET-MAD's zero-point and 300 K vibrations. The channel's edges are HSE06's at r²SCAN's lattice, with the valence edge raised as spin–orbit coupling raises r²SCAN's. The code is our DFT code, but for the channel's lattice and spin–orbit shift and the glass's ε∞, which are VASP's.", "check_against_measurements": {"summary": "This method failed its check, against internal photoemission from one group on 12 channels and photoemission from seven groups on silicon. Between channels, a change in the insulator's conduction edge over the channel's valence edge was 0.68 eV off (root mean square), where 0.5 was allowed and predicting no change gives 0.70. A change of insulator was 0.69 eV off for electrons, against 0.64, and 0.87 for holes, against 0.92. Without silica, both were about twice as far off as predicting no change. Against internal photoemission, the conduction edges of insulators other than silica lay 0.5 eV too low on silicon, on average, and 0.5 eV too high on germanium. Barriers for holes were 0.7 eV too high on average, and Al₂O₃'s and HfO₂'s on silicon 0.9 to 2.3 eV too high. Nine of the alloy channels weren't compared, SiGe among them. The channel's gap, which the barrier for electrons subtracts, is unchecked, as are the density, the permittivity and the bonds.", "properties": {}}, "caveats": ["The potential feels no long-range field, and it sets where the ions near the interface end up, and so the interface's dipole. Melting eight pairs again in r²SCAN moved their mean barriers by up to 0.7 eV, and the standard errors leave that out.", "A stack has a gap if r²SCAN gives it over 0.3 eV at its one k-point. The others are averaged in, and the mean is unsound if they are the majority.", "By our own rule, a cell is partly crystallised if its cations' strongest Bragg peak is over half a perfect crystal's. Glassy ones have 0.15 to 0.4 of it, and some lie between.", "The hybrid's gaps of these glasses can miss those of real films by about 2 eV either way. Silica's is 9.9 eV against a measured 8.9 (Afanas'ev and Stesmans, 2000)."], "against_photoemission": "This very pair wasn't compared. In the check's Ta₂O₅ on Si, the barrier for holes is 0.53 eV above one group's measured value. In the check's Y₂O₃ on Si, the insulator's conduction edge over the channel's valence edge is 0.13 eV below the median of 2 series of measurements (whose values span 0.4 eV), and the barrier for holes is 0.14 eV below the median of 2 series of measurements (whose values span 0.8 eV). This design may miss by another amount.", "this_stack": {"electron_barrier_ev": 0.833, "hole_barrier_ev": 3.976, "r2scan_gap_at_one_k_point_ev": 0.847}, "mean_of_all_stacks": {"electron_barrier_ev": 1.166, "hole_barrier_ev": 3.645, "percent_with_a_gap": 100.0}, "partly_crystallised": false, "strongest_bragg_peak_of_the_cations": 0.24, "mean_atom_of_the_channel_faces": {"bonds_to_insulator_anions": 2.062, "bonds_to_insulator_cations": 0.0, "bonds_along_the_face": 0.0, "share_with_under_four_bonds": 0.0}, "largest_force_left_ev_angstrom": 0.2, "quench_ps": 13.8, "structure_from_learned_potential": {"lattice_angstrom": [[10.88, 0.0, 0.0], [0.0, 10.88, 0.0], [0.0, 0.0, 31.538]], "sites_fractional": [["Si", 0.0212, 0.0246, 0.4291], ["Si", 0.2268, 0.2279, 0.429], ["Si", 0.9688, 0.484, 0.4323], ["Si", 0.2667, 0.7771, 0.4327], ["Si", 0.485, 0.9754, 0.437], ["Si", 0.7794, 0.2622, 0.4343], ["Si", 0.5111, 0.5291, 0.4382], ["Si", 0.7267, 0.7268, 0.4303], ["Si", 0.1198, 0.3781, 0.3898], ["Si", 0.3771, 0.1191, 0.3909], ["Si", 0.1245, 0.8765, 0.3879], ["Si", 0.3724, 0.6279, 0.3906], ["Si", 0.6205, 0.3727, 0.3959], ["Si", 0.8786, 0.1301, 0.386], ["Si", 0.6233, 0.8753, 0.3894], ["Si", 0.8654, 0.6188, 0.3864], ["Si", 0.003, 0.2538, 0.3438], ["Si", 0.2526, 0.9994, 0.3451], ["Si", 0.9973, 0.7475, 0.3459], ["Si", 0.249, 0.5007, 0.3468], ["Si", 0.5004, 0.2498, 0.3483], ["Si", 0.7498, 0.0002, 0.3459], ["Si", 0.4982, 0.7503, 0.3456], ["Si", 0.7403, 0.4926, 0.3457], ["Si", 0.125, 0.125, 0.3018], ["Si", 0.375, 0.375, 0.3018], ["Si", 0.125, 0.625, 0.3018], ["Si", 0.375, 0.875, 0.3018], ["Si", 0.625, 0.125, 0.3018], ["Si", 0.875, 0.375, 0.3018], ["Si", 0.625, 0.625, 0.3018], ["Si", 0.875, 0.875, 0.3018], ["Si", 0.0, 0.0, 0.2587], ["Si", 0.25, 0.25, 0.2587], ["Si", 0.0, 0.5, 0.2587], ["Si", 0.25, 0.75, 0.2587], ["Si", 0.5, 0.0, 0.2587], ["Si", 0.75, 0.25, 0.2587], ["Si", 0.5, 0.5, 0.2587], ["Si", 0.75, 0.75, 0.2587], ["Si", 0.125, 0.375, 0.2156], ["Si", 0.375, 0.125, 0.2156], ["Si", 0.125, 0.875, 0.2156], ["Si", 0.375, 0.625, 0.2156], ["Si", 0.625, 0.375, 0.2156], ["Si", 0.875, 0.125, 0.2156], ["Si", 0.625, 0.875, 0.2156], ["Si", 0.875, 0.625, 0.2156], ["Si", 0.0, 0.25, 0.1725], ["Si", 0.25, 0.0, 0.1725], ["Si", 0.0, 0.75, 0.1725], ["Si", 0.25, 0.5, 0.1725], ["Si", 0.5, 0.25, 0.1725], ["Si", 0.75, 0.0, 0.1725], ["Si", 0.5, 0.75, 0.1725], ["Si", 0.75, 0.5, 0.1725], ["Si", 0.125, 0.125, 0.1294], ["Si", 0.375, 0.375, 0.1294], ["Si", 0.125, 0.625, 0.1294], ["Si", 0.375, 0.875, 0.1294], ["Si", 0.625, 0.125, 0.1294], ["Si", 0.875, 0.375, 0.1294], ["Si", 0.625, 0.625, 0.1294], ["Si", 0.875, 0.875, 0.1294], ["Si", 0.9969, 0.001, 0.0848], ["Si", 0.2531, 0.2476, 0.0863], ["Si", 0.9965, 0.5046, 0.0875], ["Si", 0.2452, 0.7528, 0.0873], ["Si", 0.5029, 0.9986, 0.0869], ["Si", 0.7448, 0.2573, 0.0859], ["Si", 0.5028, 0.4986, 0.0843], ["Si", 0.7492, 0.7509, 0.0838], ["Si", 0.1271, 0.3814, 0.0477], ["Si", 0.3813, 0.1239, 0.0442], ["Si", 0.1206, 0.8721, 0.0416], ["Si", 0.3742, 0.6319, 0.0457], ["Si", 0.6233, 0.3732, 0.0373], ["Si", 0.8689, 0.1319, 0.0438], ["Si", 0.6284, 0.8826, 0.0406], ["Si", 0.8742, 0.6221, 0.0405], ["Si", 0.994, 0.2701, 0.0054], ["Si", 0.2711, 0.9789, 0.0023], ["Si", 0.0149, 0.728, 0.9967], ["Si", 0.2296, 0.5249, 0.0053], ["Si", 0.5071, 0.234, 0.9887], ["Si", 0.7279, 0.035, 0.9967], ["Si", 0.478, 0.7731, 0.0024], ["Si", 0.7834, 0.4739, 0.994], ["Y", 0.3562, 0.6731, 0.5242], ["O", 0.9918, 0.9488, 0.8583], ["O", 0.5375, 0.3367, 0.9503], ["O", 0.052, 0.1892, 0.6321], ["Y", 0.994, 0.756, 0.4923], ["O", 0.3938, 0.2394, 0.8847], ["O", 0.8403, 0.131, 0.6809], ["O", 0.8764, 0.923, 0.7415], ["O", 0.6132, 0.0201, 0.7016], ["O", 0.4837, 0.1384, 0.7727], ["O", 0.4833, 0.9502, 0.8587], ["Ta", 0.5089, 0.3906, 0.6266], ["O", 0.7967, 0.797, 0.8217], ["O", 0.9675, 0.3106, 0.8384], ["Y", 0.4563, 0.6972, 0.8995], ["O", 0.0141, 0.5548, 0.9018], ["Ta", 0.266, 0.4508, 0.6851], ["O", 0.2902, 0.283, 0.4704], ["Ta", 0.8271, 0.4514, 0.6102], ["O", 0.3747, 0.8767, 0.9884], ["O", 0.0054, 0.5695, 0.4715], ["O", 0.3848, 0.7499, 0.6631], ["O", 0.5577, 0.3601, 0.8212], ["Ta", 0.1864, 0.5578, 0.913], ["O", 0.3608, 0.2158, 0.9679], ["Ta", 0.6076, 0.8578, 0.8338], ["O", 0.4924, 0.4396, 0.5722], ["O", 0.3293, 0.3376, 0.6363], ["O", 0.5411, 0.5183, 0.8836], ["O", 0.2759, 0.474, 0.959], ["Y", 0.3765, 0.3433, 0.5239], ["O", 0.3992, 0.1453, 0.554], ["Ta", 0.228, 0.2064, 0.9294], ["O", 0.4987, 0.9907, 0.6108], ["O", 0.6376, 0.6524, 0.6991], ["Y", 0.2344, 0.1693, 0.7418], ["O", 0.379, 0.8707, 0.4472], ["O", 0.2497, 0.7082, 0.5861], ["O", 0.9997, 0.4526, 0.5933], ["Y", 0.7259, 0.4559, 0.7117], ["O", 0.8087, 0.6309, 0.5988], ["O", 0.4406, 0.5127, 0.6679], ["O", 0.0606, 0.1101, 0.7147], ["Ta", 0.4866, 0.3294, 0.7658], ["O", 0.5211, 0.5088, 0.7539], ["O", 0.3643, 0.3313, 0.7201], ["Y", 0.2363, 0.7905, 0.7558], ["O", 0.6312, 0.2879, 0.7337], ["O", 0.8159, 0.5045, 0.8504], ["O", 0.0818, 0.2181, 0.9672], ["Y", 0.6291, 0.5519, 0.8173], ["O", 0.8208, 0.9925, 0.9599], ["Ta", 0.9025, 0.4349, 0.7968], ["O", 0.271, 0.5319, 0.8623], ["O", 0.7505, 0.1741, 0.4735], ["Y", 0.001, 0.9847, 0.9334], ["O", 0.1802, 0.5529, 0.644], ["Y", 0.9786, 0.9445, 0.682], ["O", 0.2894, 0.5874, 0.7247], ["Ta", 0.1321, 0.5606, 0.584], ["O", 0.2437, 0.9575, 0.6221], ["O", 0.2116, 0.7369, 0.4798], ["O", 0.4458, 0.8408, 0.5407], ["O", 0.3072, 0.9771, 0.7754], ["Y", 0.357, 0.1262, 0.6291], ["O", 0.4436, 0.5114, 0.4848], ["Y", 0.7556, 0.1168, 0.746], ["O", 0.8904, 0.3624, 0.9813], ["O", 0.6621, 0.7735, 0.8855], ["O", 0.8824, 0.3908, 0.6667], ["O", 0.9635, 0.7785, 0.9504], ["Ta", 0.9212, 0.892, 0.7988], ["O", 0.3661, 0.0645, 0.6985], ["Ta", 0.01, 0.1266, 0.8454], ["O", 0.7004, 0.2896, 0.8881], ["O", 0.5134, 0.7209, 0.8212], ["O", 0.6653, 0.4583, 0.6437], ["O", 0.1819, 0.0984, 0.8828], ["O", 0.0625, 0.8038, 0.7896], ["O", 0.9433, 0.1595, 0.8997], ["O", 0.8847, 0.8669, 0.5455], ["O", 0.8868, 0.0783, 0.8037], ["Ta", 0.9882, 0.2429, 0.6797], ["O", 0.1601, 0.8396, 0.6968], ["Ta", 0.5014, 1.0, 0.5495], ["O", 0.5468, 0.0068, 0.4839], ["O", 0.785, 0.543, 0.7704], ["Ta", 0.5423, 0.3447, 0.8908], ["O", 0.8248, 0.8994, 0.6331], ["O", 0.7913, 0.7891, 0.4714], ["O", 0.875, 0.3735, 0.4474], ["Ta", 0.4745, 0.6535, 0.7067], ["O", 0.0575, 0.4939, 0.7898], ["Y", 0.3496, 0.0954, 0.8345], ["O", 0.6282, 0.9555, 0.7831], ["O", 0.0413, 0.7936, 0.6307], ["Ta", 0.2321, 0.8016, 0.6396], ["Ta", 0.4786, 0.9897, 0.7379], ["O", 0.1318, 0.3444, 0.7024], ["O", 0.2411, 0.4903, 0.546], ["Y", 0.8374, 0.6701, 0.9021], ["Y", 0.7712, 0.9895, 0.4965], ["O", 0.0247, 0.677, 0.558], ["O", 0.7757, 0.5274, 0.9453], ["O", 0.6732, 0.0229, 0.558], ["O", 0.1428, 0.1642, 0.8074], ["O", 0.1575, 0.345, 0.9006], ["O", 0.613, 0.1247, 0.9808], ["O", 0.7697, 0.3371, 0.5769], ["O", 0.1246, 0.125, 0.4438], ["O", 0.2584, 0.7098, 0.9175], ["O", 0.9673, 0.9606, 0.4716], ["O", 0.8713, 0.3157, 0.7537], ["Y", 0.6818, 0.0574, 0.6325], ["Y", 0.1816, 0.3805, 0.83], ["O", 0.4467, 0.8075, 0.7395], ["O", 0.5255, 0.703, 0.9611], ["O", 0.6197, 0.6317, 0.4477], ["O", 0.2026, 0.0261, 0.9586], ["Y", 0.8841, 0.3625, 0.9031], ["Ta", 0.8972, 0.781, 0.5953], ["O", 0.3312, 0.2908, 0.7977], ["O", 0.1182, 0.6183, 0.9859], ["O", 0.5494, 0.2239, 0.6326]]}, "structure_after_r2scan": {"lattice_angstrom": [[10.88, 0.0, 0.0], [0.0, 10.88, 0.0], [0.0, 0.0, 31.538]], "sites_fractional": [["Si", 0.028, 0.0259, 0.4289], ["Si", 0.2333, 0.2287, 0.4288], ["Si", 0.9716, 0.4837, 0.4305], ["Si", 0.2702, 0.7782, 0.4305], ["Si", 0.4893, 0.9733, 0.4355], ["Si", 0.7832, 0.263, 0.4322], ["Si", 0.5171, 0.5321, 0.4357], ["Si", 0.7316, 0.7278, 0.427], ["Si", 0.1244, 0.378, 0.3901], ["Si", 0.3807, 0.1188, 0.3907], ["Si", 0.1267, 0.8778, 0.3871], ["Si", 0.3745, 0.6276, 0.3896], ["Si", 0.6227, 0.3726, 0.3954], ["Si", 0.8828, 0.1293, 0.3857], ["Si", 0.6263, 0.8763, 0.3878], ["Si", 0.8691, 0.6176, 0.3847], ["Si", 0.0057, 0.2549, 0.3437], ["Si", 0.2546, 0.001, 0.3446], ["Si", 0.9988, 0.7484, 0.3452], ["Si", 0.2498, 0.5007, 0.3462], ["Si", 0.5016, 0.2503, 0.3477], ["Si", 0.7524, 0.0022, 0.3452], ["Si", 0.4991, 0.7511, 0.3449], ["Si", 0.7411, 0.4925, 0.3449], ["Si", 0.125, 0.125, 0.3018], ["Si", 0.375, 0.375, 0.3018], ["Si", 0.125, 0.625, 0.3018], ["Si", 0.375, 0.875, 0.3018], ["Si", 0.625, 0.125, 0.3018], ["Si", 0.875, 0.375, 0.3018], ["Si", 0.625, 0.625, 0.3018], ["Si", 0.875, 0.875, 0.3018], ["Si", 0.0, 0.0, 0.2587], ["Si", 0.25, 0.25, 0.2587], ["Si", 0.0, 0.5, 0.2587], ["Si", 0.25, 0.75, 0.2587], ["Si", 0.5, 0.0, 0.2587], ["Si", 0.75, 0.25, 0.2587], ["Si", 0.5, 0.5, 0.2587], ["Si", 0.75, 0.75, 0.2587], ["Si", 0.125, 0.375, 0.2156], ["Si", 0.375, 0.125, 0.2156], ["Si", 0.125, 0.875, 0.2156], ["Si", 0.375, 0.625, 0.2156], ["Si", 0.625, 0.375, 0.2156], ["Si", 0.875, 0.125, 0.2156], ["Si", 0.625, 0.875, 0.2156], ["Si", 0.875, 0.625, 0.2156], ["Si", 0.0, 0.25, 0.1725], ["Si", 0.25, 0.0, 0.1725], ["Si", 0.0, 0.75, 0.1725], ["Si", 0.25, 0.5, 0.1725], ["Si", 0.5, 0.25, 0.1725], ["Si", 0.75, 0.0, 0.1725], ["Si", 0.5, 0.75, 0.1725], ["Si", 0.75, 0.5, 0.1725], ["Si", 0.125, 0.125, 0.1294], ["Si", 0.375, 0.375, 0.1294], ["Si", 0.125, 0.625, 0.1294], ["Si", 0.375, 0.875, 0.1294], ["Si", 0.625, 0.125, 0.1294], ["Si", 0.875, 0.375, 0.1294], ["Si", 0.625, 0.625, 0.1294], ["Si", 0.875, 0.875, 0.1294], ["Si", 0.9967, 0.9988, 0.0852], ["Si", 0.2553, 0.2452, 0.087], ["Si", 0.9943, 0.507, 0.089], ["Si", 0.2481, 0.7497, 0.0877], ["Si", 0.5001, 0.0014, 0.085], ["Si", 0.7458, 0.2544, 0.0848], ["Si", 0.5051, 0.4968, 0.0837], ["Si", 0.7475, 0.7513, 0.0836], ["Si", 0.1263, 0.3815, 0.052], ["Si", 0.3753, 0.125, 0.0401], ["Si", 0.1179, 0.8653, 0.043], ["Si", 0.3787, 0.6327, 0.0449], ["Si", 0.619, 0.3661, 0.0351], ["Si", 0.8693, 0.1246, 0.0425], ["Si", 0.6258, 0.8804, 0.0393], ["Si", 0.8702, 0.618, 0.0408], ["Si", 0.9953, 0.2712, 0.0099], ["Si", 0.2605, 0.9727, 0.0027], ["Si", 0.0161, 0.7177, 0.9987], ["Si", 0.2309, 0.52, 0.0095], ["Si", 0.5054, 0.2228, 0.985], ["Si", 0.7275, 0.0277, 0.9946], ["Si", 0.4739, 0.7766, 0.9994], ["Si", 0.7813, 0.4651, 0.9958], ["Y", 0.3646, 0.682, 0.5196], ["O", 0.0103, 0.9515, 0.856], ["O", 0.5415, 0.3203, 0.9448], ["O", 0.111, 0.1969, 0.631], ["Y", 0.9982, 0.7543, 0.4911], ["O", 0.4583, 0.2218, 0.8653], ["O", 0.8821, 0.1357, 0.6763], ["O", 0.8953, 0.9371, 0.7388], ["O", 0.6418, 0.0353, 0.705], ["O", 0.4718, 0.158, 0.7683], ["O", 0.4848, 0.8924, 0.8649], ["Ta", 0.534, 0.3898, 0.6231], ["O", 0.8035, 0.8257, 0.816], ["O", 0.9941, 0.3024, 0.8389], ["Y", 0.4556, 0.6852, 0.8964], ["O", 0.0265, 0.5359, 0.906], ["Ta", 0.2995, 0.4532, 0.6807], ["O", 0.2999, 0.2825, 0.4701], ["Ta", 0.856, 0.4266, 0.612], ["O", 0.3695, 0.8804, 0.9857], ["O", 0.0085, 0.5697, 0.4697], ["O", 0.4069, 0.7539, 0.6565], ["O", 0.6035, 0.3621, 0.8137], ["Ta", 0.1977, 0.5511, 0.9185], ["O", 0.3663, 0.19, 0.9538], ["Ta", 0.6178, 0.8415, 0.8303], ["O", 0.5359, 0.4207, 0.567], ["O", 0.3527, 0.3482, 0.6282], ["O", 0.5521, 0.5053, 0.8785], ["O", 0.2821, 0.4659, 0.9636], ["Y", 0.3913, 0.3467, 0.522], ["O", 0.4139, 0.1461, 0.5527], ["Ta", 0.2122, 0.1873, 0.9307], ["O", 0.5256, 0.9997, 0.6093], ["O", 0.6655, 0.6604, 0.6924], ["Y", 0.2713, 0.1871, 0.7421], ["O", 0.385, 0.8671, 0.447], ["O", 0.2628, 0.7079, 0.5829], ["O", 0.0174, 0.441, 0.5866], ["Y", 0.7506, 0.4676, 0.7112], ["O", 0.8381, 0.616, 0.6033], ["O", 0.4665, 0.5249, 0.6598], ["O", 0.0969, 0.1129, 0.7128], ["Ta", 0.5158, 0.3414, 0.7618], ["O", 0.5563, 0.5146, 0.7457], ["O", 0.405, 0.3312, 0.7082], ["Y", 0.2603, 0.7915, 0.7516], ["O", 0.662, 0.292, 0.7293], ["O", 0.842, 0.4969, 0.8515], ["O", 0.0921, 0.241, 0.9715], ["Y", 0.6591, 0.5552, 0.8187], ["O", 0.8131, 0.9843, 0.9549], ["Ta", 0.9281, 0.4343, 0.7985], ["O", 0.2955, 0.5362, 0.8689], ["O", 0.755, 0.1748, 0.4718], ["Y", 0.9929, 0.9613, 0.9309], ["O", 0.1949, 0.5459, 0.6407], ["Y", 0.9999, 0.9444, 0.6794], ["O", 0.3222, 0.5912, 0.7194], ["Ta", 0.148, 0.5571, 0.5814], ["O", 0.2675, 0.9602, 0.6169], ["O", 0.2139, 0.7387, 0.4777], ["O", 0.4573, 0.8447, 0.5408], ["O", 0.3327, 0.9677, 0.7749], ["Y", 0.3752, 0.131, 0.6273], ["O", 0.4522, 0.5148, 0.483], ["Y", 0.7963, 0.1348, 0.7409], ["O", 0.8913, 0.3575, 0.9838], ["O", 0.6776, 0.7224, 0.8735], ["O", 0.9202, 0.3942, 0.6669], ["O", 0.9653, 0.7633, 0.9511], ["Ta", 0.9444, 0.903, 0.7959], ["O", 0.3838, 0.0663, 0.696], ["Ta", 0.0545, 0.1287, 0.8445], ["O", 0.7353, 0.2793, 0.887], ["O", 0.537, 0.7149, 0.8051], ["O", 0.6933, 0.4504, 0.6424], ["O", 0.2161, 0.0826, 0.8798], ["O", 0.0822, 0.8113, 0.7841], ["O", 1.0, 0.1541, 0.9024], ["O", 0.8824, 0.8491, 0.5444], ["O", 0.9363, 0.0871, 0.7992], ["Ta", 0.0338, 0.2426, 0.6774], ["O", 0.1826, 0.8396, 0.6928], ["Ta", 0.5163, 0.0029, 0.5484], ["O", 0.5539, 0.0063, 0.4819], ["O", 0.8155, 0.546, 0.7712], ["Ta", 0.5741, 0.3325, 0.8866], ["O", 0.8445, 0.9016, 0.6311], ["O", 0.7998, 0.7913, 0.4672], ["O", 0.877, 0.3746, 0.4462], ["Ta", 0.5024, 0.6615, 0.7005], ["O", 0.0806, 0.499, 0.7934], ["Y", 0.3846, 0.0598, 0.836], ["O", 0.6048, 0.974, 0.7903], ["O", 0.0604, 0.7977, 0.6277], ["Ta", 0.253, 0.8054, 0.6352], ["Ta", 0.4996, 0.9994, 0.7352], ["O", 0.1658, 0.3496, 0.7026], ["O", 0.2605, 0.4945, 0.5432], ["Y", 0.8452, 0.6472, 0.9059], ["Y", 0.7801, 0.989, 0.4929], ["O", 0.0387, 0.6735, 0.5568], ["O", 0.7738, 0.5117, 0.9458], ["O", 0.6899, 0.0313, 0.5539], ["O", 0.1909, 0.1779, 0.8087], ["O", 0.186, 0.3332, 0.8983], ["O", 0.612, 0.1137, 0.9778], ["O", 0.8055, 0.2779, 0.5939], ["O", 0.1294, 0.1278, 0.4439], ["O", 0.2594, 0.7066, 0.9215], ["O", 0.9768, 0.9617, 0.4721], ["O", 0.9005, 0.319, 0.7539], ["Y", 0.7145, 0.0798, 0.6236], ["Y", 0.2163, 0.39, 0.8304], ["O", 0.4727, 0.8185, 0.7303], ["O", 0.5249, 0.7123, 0.9568], ["O", 0.6252, 0.6343, 0.4457], ["O", 0.1755, 0.0167, 0.9606], ["Y", 0.9117, 0.3499, 0.9061], ["Ta", 0.9109, 0.7724, 0.5953], ["O", 0.3519, 0.3585, 0.7848], ["O", 0.1206, 0.6095, 0.9868], ["O", 0.5671, 0.2244, 0.6326]]}, "definitions": "The barrier for holes is the channel's valence edge less the insulator's, and that for electrons is the insulator's conduction edge less the channel's. By our own rule, the glass's valence edge passes over one filled level for every 20 anions, which in oxides usually puts it 0.2 to 0.7 eV under the highest, and with nitrogen can put it further. Its conduction edge passes over up to as many empty levels that are spread over fewer than ten atoms.", "run_times": ["r²SCAN and HSE06 on the channel's crystal in our DFT code (8 atoms): 26 s on 16 vCPUs (Intel Xeon).", "melt, quench and vibrations of the glass with PET-MAD, 6 runs (96 atoms): 1,339 to 1,531 s each on 4 vCPUs (AMD EPYC).", "r²SCAN relaxation of the glass in our DFT code, 6 runs (96 atoms): 94 to 526 s each on 16 vCPUs (AMD EPYC, Intel Xeon).", "levels of the glass in our DFT code, once with HSE06 and twice with dielectric-dependent PBE0, 6 runs (96 atoms): 187 to 313 s each on 16 vCPUs (AMD EPYC, Intel Xeon).", "melt and quench of the insulator on the channel with PET-MAD, 10 runs (212 atoms): 615 to 3,014 s each on 16 vCPUs (AMD EPYC, Intel Xeon).", "r²SCAN relaxation of the stack in our DFT code, 10 runs (212 atoms): 126 to 382 s each on 16 vCPUs (AMD EPYC, Intel Xeon)."]}